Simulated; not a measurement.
{"formula": "Ag5Au4In", "space_group": "C2/m", "property": "Mössbauer parameters", "of": {"nucleus": "197Au"}, "method": {"name": "r²SCAN", "program": "dft", "known_error": "Those of linear gold(I) were 11 to 38% too small, and those of square-planar gold(III) up to 1.9 mm/s off, most of all where the measured one is near zero."}, "notes": ["Spin–orbit coupling is left out, which can move the gradients at and beside Au and In. In our tests it moved some heavy elements' by next to nothing, and Bi's in Bi₂Se₃ by over half."], "caution": "Some of these results are doubtful; see the notes after them.", "values": {"sites": {"Au1": {"isomer_shift_mm_per_s": null, "quadrupole_splitting_mm_per_s": 0.39, "Vzz_1e21_V_per_m2": 3.51, "asymmetry": 0.51, "Vzz_axis": "at 30° to its shortest bond (to Ag)"}, "Au2": {"isomer_shift_mm_per_s": null, "quadrupole_splitting_mm_per_s": -0.55, "Vzz_1e21_V_per_m2": -4.84, "asymmetry": 0.62, "Vzz_axis": "at 44° to its shortest bond (to Ag)"}}}, "structure": {"cell": {"a": 14.989, "b": 4.163, "c": 5.862, "beta": 103.67}, "sites": [["Ag", "2a", 0, 0, 0], ["Ag", "4i", 0.202, 0, 0.0974], ["Ag", "4i", 0.3973, 0, 0.7108], ["Au", "4i", 0.1992, 0, 0.5943], ["Au", "4i", 0.4013, 0, 0.2035], ["In", "2c", 0, 0, 0.5]], "relaxed_in": "r²SCAN", "starting_structure": "a calculated one from the Alexandria database"}, "ground_state": {"method": "r²SCAN", "program": "dft", "energy_above_hull_meV_per_atom": 13, "magnetic_order": "none"}, "notes_on_the_results": {"notes": ["The parameters are for atoms at rest. Velocities are for the γ ray of 77.3 keV. The splitting has the sign of eQVzz, for the ground level's tabulated quadrupole moment Q of +547 mb (Stone, IAEA, INDC(NDS)-0833, 2021). A site's number counts its element's sites in the structure's order.", "At Au1 the isomer shift comes out as +0.76 mm/s.", "At Au1, a coarser mesh of k-points changes the quadrupole splitting by 0.03 mm/s.", "At Au2 the isomer shift comes out as +1.35 mm/s.", "At Au2, a coarser mesh of k-points changes the quadrupole splitting by 0.03 mm/s.", "By Löwdin's projections in the DFT code, Au1's d orbitals hold 9.78 electrons, and dxy + dx²−y² − (dxz + dyz)/2 − dz² is +0.01, with z along the axis of Vzz; Au2's d orbitals hold 9.76 electrons, and dxy + dx²−y² − (dxz + dyz)/2 − dz² is −0.03, with z along the axis of Vzz. These counts move charge from anions to cations, so they compare only between sites with like neighbours, and to about 0.03 electron. A positive imbalance makes Vzz more positive, but uneven p orbitals, which aren't counted, often outweigh it.", "The isomer shift is against a source in Pt, from the density at the nucleus by a straight line that is fitted to the measured shifts of 12 sites. It misses those by nearly a fifth of their range, so the shift isn't given as a value."]}, "run_times": {"this_property": ["r²SCAN single point with electric field gradients (10 atoms, 2,520 k-points): 48 s on 16 vCPUs (Intel Xeon).", "r²SCAN single point with electric field gradients on a coarser k-mesh as a check (10 atoms, 1,188 k-points): 61 s on 16 vCPUs (Intel Xeon).", "r²SCAN single point (10 atoms, 576 k-points): 23 s on 16 vCPUs (AMD EPYC).", "Together these used 35 vCPU-minutes."]}}